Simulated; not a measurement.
{"formula": "Ba4PtIn", "space_group": "P2_1/m", "property": "electric field gradients and quadrupole couplings", "method": {"name": "r²SCAN", "program": "dft", "known_error": "These runs use's own PAW data, which differ from the ground state's."}, "notes": ["The gradients are for atoms at rest. Vzz is the tensor's principal value of largest size. A coupling is the size of eQVzz/h, for the isotope's tabulated quadrupole moment Q (Stone, IAEA, INDC(NDS)-0833, 2021). A site's number counts its element's sites in the structure's order.", "Spin–orbit coupling is left out, which can move the gradients at and beside Pt and In. In our tests it moved some heavy elements' by next to nothing, and Bi's in Bi₂Se₃ by over half.", "We haven't compared a gradient at Pt with measurement, so the known error doesn't cover it."], "caution": "Some of these results are doubtful; see the notes after them.", "structure": {"cell": {"a": 6.237, "b": 8.736, "c": 9.248, "beta": 101.32}, "sites": [["Ba", "2e", 0.1098, 0.25, 0.0533], ["Ba", "2e", 0.7721, 0.25, 0.626], ["Ba", "4f", 0.3503, 0.5207, 0.7597], ["Pt", "2e", 0.5955, 0.25, 0.9561], ["In", "2e", 0.2214, 0.25, 0.429]], "relaxed_in": "r²SCAN", "starting_structure": "a calculated one from the Alexandria database"}, "values": {"sites": {"Ba1": {"Vzz_1e21_V_per_m2": -6.97, "asymmetry": 0.25, "isotope": "137Ba", "quadrupole_coupling_size_MHz": 39.8, "highest_NQR_line_MHz": 20.1}, "Ba2": {"Vzz_1e21_V_per_m2": -5.44, "asymmetry": 0.71, "isotope": "137Ba", "quadrupole_coupling_size_MHz": 31.1, "highest_NQR_line_MHz": 16.8}, "Ba3": {"Vzz_1e21_V_per_m2": 5.91, "asymmetry": 0.8, "isotope": "137Ba", "quadrupole_coupling_size_MHz": 33.7, "highest_NQR_line_MHz": 18.6}, "Pt": {"Vzz_1e21_V_per_m2": 6.93, "asymmetry": 0.82, "Vzz_axis": "at 55° to its shortest bond (to Ba)"}, "In": {"Vzz_1e21_V_per_m2": -6.07, "asymmetry": 0.27, "isotope": "115In", "quadrupole_coupling_size_MHz": 113, "highest_NQR_line_MHz": 18.8}}}, "ground_state": {"method": "r²SCAN", "program": "dft", "energy_above_hull_meV_per_atom": 70, "magnetic_order": "none", "kind_of_order_is_decided_in_this_method": false}, "notes_on_the_results": {"notes": ["By Löwdin's projections in the DFT code, Pt's d orbitals hold 9.19 electrons, and dxy + dx²−y² − (dxz + dyz)/2 − dz² is 0.00, with z along the axis of Vzz. These counts move charge from anions to cations, so they compare only between sites with like neighbours, and to about 0.03 electron. A positive imbalance makes Vzz more positive, but uneven p orbitals, which aren't counted, often outweigh it.", "The gradient at Pt is what is left of large parts that cancel.", "At Ba1, Ba2, Ba3 and In, a coarser mesh of k-points may change the gradient by up to a quarter, or by 0.04 × 10²¹ V/m² where it is small.", "Where the asymmetry is near 1, Vzz's sign and axis say little."]}, "run_times": {"this_property": ["r²SCAN single point with electric field gradients (12 atoms, 400 k-points): 80 s on 4 vCPUs (Intel Xeon).", "r²SCAN single point with electric field gradients on a coarser k-mesh as a check (12 atoms, 180 k-points): 67 s on 4 vCPUs (Intel Xeon).", "r²SCAN single point (12 atoms, 180 k-points): 19 s on 16 vCPUs (AMD EPYC).", "Together these used 15 vCPU-minutes."]}}